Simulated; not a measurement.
{"formula": "SrLaMgRuO6", "space_group": "Pc", "property": "Mössbauer parameters", "of": {"nucleus": "99Ru"}, "method": {"name": "r²SCAN", "program": "dft", "known_error": "In our tests its isomer shifts missed 11 measured ones by 0.06 mm/s on average, of a range of 1.9."}, "notes": ["The parameters are for atoms at rest. Velocities are for the γ ray of 89.4 keV. The coupling is eQVzz, for the excited level's tabulated quadrupole moment Q of +231 mb (Stone, IAEA, INDC(NDS)-0833, 2021).", "The hyperfine field rests on the calculated magnetic order, leaves out its orbital and dipolar parts, which can be as large, and isn't given as a value. In our tests on two oxides, with parallel spins, it was 0.9 and 2.9 times the measured one.", "The isomer shift is against Ru metal, from the density at the nucleus by a straight line that is fitted to the measured shifts of 11 sites. Four of those are complex ions, which we calculated in salts of our own choice. We haven't compared this nucleus's calculated couplings with measured ones.", "The gradients are those of the magnetic state, whose order, uneven filling of the orbitals or slight distortion can give a site a gradient or an asymmetry that the structure's symmetry forbids.", "The gradient at Ru depends on how its open d shell is filled, which spin–orbit coupling, left out here, can change. In our tests on four salts of Fe with nearly degenerate d orbitals, the splittings were mostly 1.6 to 3 times too large.", "The remaining notes are on the crystal's structure and ground state.", "r²SCAN can choose the wrong magnetic order, or give one to a crystal that really has none."], "caution": "The crystal's structure or ground state is in some doubt; see the notes after the results.", "values": {"sites": {"Ru": {"isomer_shift_mm_per_s": 0.08, "quadrupole_coupling_mm_per_s": -0.04, "Vzz_1e21_V_per_m2": -0.51, "asymmetry": 0.56, "Vzz_axis": "at 56° to its shortest bond (to O)", "contact_hyperfine_field_T": null}}}, "structure": {"cell": {"a": 5.578, "b": 5.581, "c": 9.638, "beta": 125.26}, "sites": [["Sr", "2a", 0, 0.2258, 0], ["La", "2a", 0.4902, 0.2804, 0.5006], ["Mg", "2a", 0.7459, 0.2472, 0.2502], ["Ru", "2a", 0.2462, 0.2494, 0.75], ["O", "2a", 0.0103, 0.4689, 0.7818], ["O", "2a", 0.0745, 0.0278, 0.2865], ["O", "2a", 0.4304, 0.4816, 0.2159], ["O", "2a", 0.485, 0.0398, 0.713], ["O", "2a", 0.5471, 0.2641, 0.9928], ["O", "2a", 0.9294, 0.2413, 0.5064]], "relaxed_in": "r²SCAN", "starting_structure": "a calculated one from the Materials Project"}, "ground_state": {"method": "r²SCAN", "program": "dft", "energy_above_hull_meV_per_atom": 0, "magnetic_order": "antiferromagnetic"}, "notes_on_the_results": {"notes": ["At Ru the calculation gives a contact hyperfine field of size 49.0 T.", "By Löwdin's projections, Ru's d orbitals hold 5.96 electrons, and dxy + dx²−y² − (dxz + dyz)/2 − dz² is 0.00, with z along the axis of Vzz. These counts move charge from anions to cations, so they compare only between sites with like neighbours, and to about 0.03 electron. A positive imbalance makes Vzz more positive, but uneven p orbitals, which aren't counted, often outweigh it.", "The remaining notes are on the crystal's structure and ground state.", "Without a U, the gap in r²SCAN of a compound with moments on an open d shell can be several times too narrow.", "The ground state leaves out spin–orbit coupling, which is strong on Ru, and can change or remove the moments, and with them the order and any gap."]}, "run_times": {"this_property": ["r²SCAN single point with electric field gradients (40 atoms, 96 k-points, spin-polarised): 1.7 min on 16 vCPUs (AMD EPYC).", "r²SCAN single point (40 atoms, 96 k-points, spin-polarised): 2.9 min on 16 vCPUs (AMD EPYC).", "Together these used 74 vCPU-minutes."]}}